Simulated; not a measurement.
{"formula": "Sc2Co2In", "space_group": "Immm", "property": "relaxed structure and formation energy", "method": {"name": "r²SCAN", "program": "dft", "known_error": "On magnetic metals in our tests, it missed measured formation enthalpies by 0.08 eV per atom and volumes by 2% on average. Its competing phases and elements may have used any of our builds. Put on one zero, their energies agreed within 0.13 meV per atom in nine of ten, but about one magnetic run in fifty ended in another state."}, "notes": ["A learned potential took the relaxation's first steps, and DFT finished it. No distortion of lower symmetry was looked for, except any that an order of spins or orbitals brings, so the crystal may be unstable against one.", "The hull is built from a list of measured and predicted phases of these elements, in the same method. Most of those were relaxed by a learned potential and then loosely by DFT, which in a few left the potential's cell as it was.", "In our tests the cohesive energies of 22 transition metals missed by 0.4 eV per atom on average, and a compound carries its elements' errors in proportion.", "The states at the Fermi level are averaged over about 0.1 eV.", "The formation energy is relative to hcp Sc (ferromagnetic in r²SCAN, unlike the real metal; the moments lower that metal by about 40 meV per Sc atom), ferromagnetic fcc Co (lower in r²SCAN than its usual form) and tetragonal In.", "r²SCAN puts the magnetic metals Cr, Fe and Co too low in energy beside many of their compounds, so one that has been made can seem unstable, most of all where that element is among its competing phases. In our tests, the formation energies of CoSb, Co₂P, Zr₂Co, HfCo₂, FeGe, FeSi and Cr₃Si lay about 0.1 to 0.2 eV per atom above measured ones, but those of Pt's alloys with Cr or Fe (CrPt₃, FePt, FePt₃ and Fe₃Pt) lay about as far below.", "r²SCAN can give a metal moments that are too large, or that the real one lacks, and can choose the wrong order."], "caution": "Some of these results are doubtful; see the notes after them.", "values": {"formation_energy_eV_per_atom": -0.286, "energy_above_hull_meV_per_atom": 106, "cohesive_energy_eV_per_atom": 4.27, "band_gap_eV": 0.0, "states_at_fermi_level_per_eV_per_atom": 0.64, "unenhanced_sommerfeld_coefficient_mJ_per_K2_per_mol_of_atoms": 1.52, "density_g_per_cm3": 6.26, "volume_Å3_per_atom": 17.12, "magnetic_order": "antiferromagnetic", "kind_of_order_is_decided_in_this_method": true, "net_moment_μB_per_formula_unit": 0.0, "dimensions_of_bonding": 3, "is_polar": false, "nearest_neighbours_Å": {"Co–Co": 2.21, "Co–In": 2.65, "Sc–Co": 2.7}, "neighbours": {"Sc": "6 Co (2 at 2.70 and 4 at 2.86 Å), 4 In (2 at 3.06 and 2 at 3.09 Å) and 5 Sc (1 at 3.10 and 4 at 3.48 Å)", "Co": "1 Co at 2.21 Å, 2 In at 2.65 Å and 6 Sc (2 at 2.70 and 4 at 2.86 Å)", "In": "4 Co at 2.65 Å and 8 Sc (4 at 3.06 and 4 at 3.09 Å)"}, "lowest_mixture_of_other_formulas": [{"formula": "Sc11Co4In9", "space_group": "Cmmm", "share_of_atoms": 0.533, "formation_energy_eV_per_atom": -0.494, "structure_is_from": "Alexandria"}, {"formula": "ScCo2", "space_group": "Fd-3m", "share_of_atoms": 0.467, "formation_energy_eV_per_atom": -0.275, "structure_is_from": "the Materials Project"}], "energy_above_that_mixture_meV_per_atom": 106}, "structure": {"cell": {"a": 4.279, "b": 5.349, "c": 7.482}, "sites": [["Sc", "4i", 0, 0, 0.2929], ["Co", "4g", 0, 0.2934, 0], ["In", "2b", 0, 0.5, 0.5]], "relaxed_in": "r²SCAN", "before_relaxation": {"source": "a calculated one from the Alexandria database", "space_group": "Immm", "cell": {"a": 4.265, "b": 5.379, "c": 7.5}, "sites": [["Sc", "4i", 0, 0, 0.2916], ["Co", "4g", 0, 0.2937, 0], ["In", "2b", 0, 0.5, 0.5]]}}, "notes_on_the_results": {"notes": ["Another structure of this formula, one built by analogy with a form of Sc₂Ni₂In, in space group P4/mbm, lies 9 meV per atom below the crystal. That structure has a formation energy of −0.295 eV per atom and 17.4 Å³ per atom, and is listed with 10 atoms in its primitive cell. On its own mesh of k-points, that structure's gap is zero in r²SCAN."]}, "run_times": {"relaxation_and_ground_state": ["The learned potential PET-OMat, first guess at the structure, which DFT may not use (5 atoms): 7 s on 4 vCPUs (AMD EPYC).", "r²SCAN single point, 5 runs: from 6 s (5 atoms, 128 k-points, spin-polarised) to 43 s (5 atoms, 1,152 k-points, spin-polarised) on 4 vCPUs, summing to 98 s.", "r²SCAN single point, 7 runs (spin-polarised): from 6 s to 18 s (both of those: 10 atoms, 288 k-points, light settings) on 16 vCPUs, summing to 75 s.", "r²SCAN relaxation, 2 runs (576 k-points, spin-polarised, 5 steps): 13 s (5 atoms) and 17 s (10 atoms) on 16 vCPUs (Intel Xeon).", "r²SCAN single point, 2 runs (spin-polarised, light settings): 99 s (10 atoms, 288 k-points) and 2.2 min (5 atoms, 576 k-points) on 4 vCPUs (Intel Xeon).", "r²SCAN single point (10 atoms, 288 k-points, spin-polarised, light settings): 32 s on 16 vCPUs (Intel Xeon).", "r²SCAN single point with band energies (10 atoms, 576 k-points, bands at 240 k-points, spin-polarised): 27 s on 16 vCPUs (Intel Xeon).", "Together these used 66 vCPU-minutes."]}}